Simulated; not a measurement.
{"material": "Fm-3m LaSe(100) on I4/mmm Pa(101)", "family": "joints between two conductors", "design": {"substrate": "Pa", "film": "LaSe", "fit": 1}, "method": "One abrupt interface between two stoichiometric slabs in vacuum, at 0 K, with the film strained to the substrate. Indices are on the axes of each space group's standard setting. Each crystal was relaxed beforehand in r²SCAN+rVV10 in VASP. The learned potential PET-MAD ranked its faces and endings, and with D3 chose the arrangement, and but for magnetic metals and some other magnets set the film's thinning and inner displacements and each slab's far face, which DFT holds as they are. r²SCAN+rVV10 in our DFT code (PAW, 480 eV, dipole correction) relaxed up to 6 Å on each side of the interface, and the same atoms of each slab alone, for up to three pairs of endings. The values are those of the pair with the highest work of separation less the cost of its two cuts, which is the potential's less what the bare slabs gain in DFT.", "check_against_measurements": {"summary": "The works were compared with published values for 30 pairs. The 6 pairs of solid elements, whose values rest on estimated surface energies, were 0.27 J/m² off (root mean square), but the 24 of a metal on a carbide, nitride or boride, mostly measured as liquid drops and then raised by 28% (the median by which the solid metals' calculated surface energies exceed their liquids' measured surface tensions), were 1.3 J/m² too high on average, and their differences hardly beat predicting none (1.15 against 1.26 J/m²). The work functions of 41 faces, nearly all of elements, were 0.31 eV off, and 0.11 eV too low on average. Works between other compounds, and the distance, are unchecked. About a fifth of the library was added after this comparison: most of its magnets, ordered alloys and semimetals, every crystal of over 24 atoms, and those with Pr, Nd or a noble gas.", "properties": {"work of separation": {"bar": "missed, with an error in a change of 1.18 J/m², against a bar of 0.45 and 1.44 for predicting no change", "least_change_taken_as_resolved": "1.45 J/m²"}, "contact potential": {"bar": "missed, with an error in a change of 0.41 eV, against a bar of 0.30 and 0.82 for predicting no change", "least_change_taken_as_resolved": "0.45 eV"}}}, "warnings": ["Nothing tests how far the two crystals would react in time, or whether this interface could be grown. Other faces, endings or oxygen contents can give very different values."], "caution": "Some of these results are doubtful; see the notes after them.", "substrate": {"formula": "Pa", "space_group": "I4/mmm", "lattice_lengths_A": [3.911, 3.911, 3.18], "face": "(101)", "cells_in_the_ending": 1, "outer_planes_before_relaxing": "Pa, Pa at 2.5 Å", "bare_work_function_eV": 3.52}, "film": {"formula": "LaSe", "space_group": "Fm-3m", "lattice_lengths_A": [6.083, 6.083, 6.083], "face": "(100)", "cells_in_the_ending": 1, "outer_planes_before_relaxing": "LaSe, LaSe at 3.0 Å", "on_the_relaxed_bare_face": "each element's outermost atom lies at a depth of 0.0 Å for Se and 0.3 Å for La", "note": "The lattice lengths are the unstrained crystal's, and the bare levels the strained film's.", "bare_work_function_eV": 2.23}, "fit": "4 cells of LaSe(100) on 8 of Pa(101), with [001] along [1-1-1], in 78.9 Å² and 72 atoms; the film is strained by +4.9% and +1.6% in the plane and −1.0% along its normal", "values": {"work_of_separation_J_per_m2": 1.58, "shortest_distance_across_A": 2.93, "contact_potential_eV": -1.29}, "standard_errors": {}, "definitions": {"work_of_separation_J_per_m2": "The energy to part the interface into two relaxed slabs, with the film still strained.", "shortest_distance_across_A": "The shortest distance between an atom of the substrate and one of the film.", "contact_potential_eV": "The film's work function less the substrate's, on the bare faces that join."}, "search": ["the learned potential PET-MAD, with D3's dispersion, relaxed 32 placings, and has a work of separation of 1.75 J/m² for this one", "LaSe ends, before relaxing and in one cell of its face, in LaSe, LaSe at 3.0 Å"], "other_endings": [], "bonding": "shortest distance across 2.93 Å (Se–Pa, the film's atom first); contacts within 1.17 times their covalent radii and 0.7 Å of both atoms' shortest: Se–Pa 7.6 per nm² at 2.93–3.25 Å, La–Pa 7.6 per nm² at 3.16–3.43 Å", "structure": {"cell_A": [[-6.38, 0.0, 0.0], [0.02, -12.36, 0.0], [0.0, 0.0, 35.84]], "symbols": "Pa Pa Pa Pa Pa Pa Pa Pa Pa Pa Pa Pa Pa Pa Pa Pa Pa Pa Pa Pa Pa Pa Pa Pa Pa Pa Pa Pa Pa Pa Pa Pa Pa Pa Pa Pa Pa Pa Pa Pa La Se La Se La Se La Se La Se La Se La Se La Se La Se La Se La Se La Se La Se La Se La Se La Se", "substrate_atoms": 40, "positions_from_the_learned_potential_A": [[-2.84, -7.12, 6.81], [-4.73, -8.61, 9.23], [-2.4, -6.81, 11.73], [-3.79, -8.1, 14.35], [-5.27, -9.64, 16.96], [-2.05, -4.03, 6.81], [-3.94, -5.52, 9.23], [-1.6, -3.72, 11.73], [-4.0, -5.02, 14.27], [-5.66, -6.65, 16.89], [-1.25, -0.94, 6.81], [-3.15, -2.43, 9.23], [-0.81, -0.63, 11.73], [-2.52, -1.87, 14.13], [-3.92, -3.49, 17.14], [-0.44, -10.21, 6.81], [-2.33, -11.7, 9.23], [-0.0, -9.9, 11.73], [-1.24, -11.09, 14.29], [-3.48, -0.61, 16.47], [-6.03, -7.12, 6.81], [-1.54, -8.61, 9.23], [-5.59, -6.81, 11.73], [-0.79, -8.22, 14.34], [-2.54, -9.71, 16.98], [-5.24, -4.03, 6.81], [-0.75, -5.52, 9.23], [-4.79, -3.72, 11.73], [-0.89, -5.11, 14.15], [-2.03, -6.45, 17.02], [-4.44, -0.94, 6.81], [-6.34, -2.43, 9.23], [-4.0, -0.63, 11.73], [-5.69, -1.97, 14.24], [-0.42, -3.38, 16.41], [-3.63, -10.21, 6.81], [-5.52, -11.7, 9.23], [-3.19, -9.9, 11.73], [-4.79, -11.19, 14.39], [-0.69, -0.31, 17.16], [-0.71, -0.39, 28.75], [-3.9, -0.39, 29.03], [-3.89, -0.39, 25.92], [-0.71, -0.4, 25.88], [-0.71, -0.4, 22.96], [-3.9, -0.4, 22.84], [-3.9, -0.36, 19.71], [-0.71, -0.43, 20.05], [-0.7, -6.57, 28.75], [-3.89, -6.57, 29.03], [-3.88, -6.58, 25.92], [-0.7, -6.58, 25.88], [-0.7, -6.57, 22.89], [-3.89, -6.58, 22.89], [-3.9, -6.63, 19.87], [-0.71, -6.55, 19.86], [-3.9, -3.48, 28.75], [-0.7, -3.48, 29.03], [-0.7, -3.48, 25.92], [-3.89, -3.49, 25.88], [-3.9, -3.49, 22.95], [-0.71, -3.49, 22.84], [-0.74, -3.54, 19.69], [-3.94, -3.46, 20.04], [-3.89, -9.66, 28.75], [-0.69, -9.66, 29.03], [-0.69, -9.67, 25.92], [-3.88, -9.67, 25.88], [-3.87, -9.67, 22.89], [-0.68, -9.67, 22.89], [-0.65, -9.6, 19.86], [-3.83, -9.7, 19.86]], "relaxed_positions_A": [[-2.84, -7.12, 6.81], [-4.73, -8.61, 9.23], [-2.4, -6.81, 11.73], [-3.86, -8.06, 14.27], [-5.26, -9.52, 16.76], [-2.05, -4.03, 6.81], [-3.94, -5.52, 9.23], [-1.6, -3.72, 11.73], [-3.52, -5.04, 14.27], [-5.58, -6.5, 16.82], [-1.25, -0.94, 6.81], [-3.15, -2.43, 9.23], [-0.81, -0.63, 11.73], [-2.34, -1.93, 14.15], [-3.85, -3.41, 16.94], [-0.44, -10.21, 6.81], [-2.33, -11.7, 9.23], [0.0, -9.9, 11.73], [-1.57, -11.16, 14.21], [-3.48, -0.35, 16.38], [-6.03, -7.12, 6.81], [-1.54, -8.61, 9.23], [-5.59, -6.81, 11.73], [-0.72, -8.12, 14.25], [-2.41, -9.56, 16.78], [-5.24, -4.03, 6.81], [-0.75, -5.52, 9.23], [-4.79, -3.72, 11.73], [-0.3, -5.01, 14.14], [-2.01, -6.45, 16.83], [-4.44, -0.94, 6.81], [-6.34, -2.43, 9.23], [-4.0, -0.63, 11.73], [-5.5, -1.88, 14.19], [-0.49, -3.34, 16.43], [-3.63, -10.21, 6.81], [-5.52, -11.7, 9.23], [-3.19, -9.9, 11.73], [-4.91, -11.17, 14.2], [-0.61, -0.31, 16.95], [-0.65, -0.33, 28.64], [-3.84, -0.33, 28.91], [-3.83, -0.33, 25.81], [-0.65, -0.33, 25.77], [-0.64, -0.33, 22.84], [-3.83, -0.33, 22.69], [-3.79, -0.31, 19.58], [-0.61, -0.31, 19.88], [-0.64, -6.51, 28.64], [-3.83, -6.51, 28.91], [-3.82, -6.51, 25.81], [-0.64, -6.51, 25.77], [-0.63, -6.52, 22.78], [-3.82, -6.51, 22.76], [-3.81, -6.58, 19.73], [-0.62, -6.47, 19.7], [-3.84, -3.42, 28.64], [-0.64, -3.42, 28.91], [-0.64, -3.42, 25.81], [-3.83, -3.42, 25.77], [-3.83, -3.42, 22.83], [-0.64, -3.42, 22.69], [-0.64, -3.42, 19.58], [-3.83, -3.42, 19.87], [-3.83, -9.6, 28.64], [-0.63, -9.6, 28.91], [-0.63, -9.6, 25.81], [-3.82, -9.6, 25.77], [-3.81, -9.59, 22.77], [-0.62, -9.6, 22.75], [-0.61, -9.53, 19.7], [-3.8, -9.62, 19.66]], "largest_force_eV_per_A": 0.501}, "notes_on_the_results": {"warnings": ["Relaxation hadn't settled in the joined cell (0.50 eV/Å)."]}, "run_times": ["structure search with the learned potential PET-MAD and D3 (72 atoms): 144 s on 16 vCPUs (AMD EPYC).", "r²SCAN+rVV10 relaxation of a slab in our DFT code, 5 runs (40 to 72 atoms): 1,118 to 4,655 s each on 16 vCPUs (Intel Xeon).", "r²SCAN+rVV10 single point of a slab in our DFT code, 2 runs (40 to 72 atoms): 654 to 6,402 s each on 16 vCPUs (Intel Xeon).", "r²SCAN+rVV10 relaxation of a slab in our DFT code (32 atoms): 43 s on 16 vCPUs (Intel Xeon).", "r²SCAN+rVV10 single point of a slab in our DFT code (32 atoms): 42 s on 16 vCPUs (AMD EPYC)."]}